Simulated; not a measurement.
{"property": "segregation of a dopant, solute or vacancy to a planar fault", "host": "Hf", "host_structure": "hcp", "fault": "I2 stacking fault on (0 0 0 1)", "guest": "Y on a site of Hf", "series": ["Guests on sites of Hf at the I2 stacking fault on (0 0 0 1) in hcp Hf"], "definition": "A segregation energy is that of the cell with the guest at a site, less that with it at the reference, 11.4 Å from the fault's middle. A negative one means that the fault binds the guest.", "method": "r²SCAN, with plane waves and PAW, in a fixed periodic cell of 120 sites, in which the faults lie 25 Å apart and the guest 11.1 Å from its images. The learned potential PET-MAD, which knows no charge, relaxed 12 starts, with the guest or its neighbours pushed off each site. r²SCAN relaxed every atom, from each ideal site, keeping each start's symmetry. The plane waves faded out smoothly about a cutoff of 330 eV, with Gaussian smearing of 0.2 eV, and energies are taken to zero width. It was relaxed on 3×3×1 k-points, and its energy is on 6×6×2. The DFT code's search for lower electronic states ran on each final structure, on the coarser mesh, and included magnetic ones. PBEsol and RPBE repeated the main sites as single points on r²SCAN's structures, at 300 and 300 eV. The structures were scaled by 0.989 for PBEsol and 1.012 for RPBE, which brings the pure host to that functional's own volume. There is no spin–orbit coupling, and no vibration or temperature. Neighbours are listed out to 3.81 Å, or to 1.22 times the nearest one's distance if that is more.", "known_errors": "No segregation energy has been checked directly. The changes that they imply in an intrinsic fault's energy missed their check against four measured alloys of Cu and Ag, with 5 to 10% of solute: all fell, as measured, but the median error was 75% (8 mJ/m²), and the three of Cu fell too far. Wider or longer cells, or denser k-meshes, moved the energies of ten substitutional solutes in nonmagnetic elemental metals by 0.005 eV (5%) on average, and at most by 0.02. Larger cells weren't tried in compounds. A search with three times the starts and no symmetry changed one of 13 cases drawn at random, none of them an interstitial, by over 0.01 eV. That was Ni in TiN, by 0.06, which can leave its site in several directions. A metal's expansion is an estimate, corrected by the finer mesh's stress and a guessed stiffness, and can differ by 0.05 Å from its relaxed structure's.", "segregation_energy_on_the_site_nearest_the_fault's_middle_eV": {"r2SCAN": 0.05, "PBEsol": 0.041, "RPBE": 0.043}, "agreement": "The methods agree on the sign. They span 0.009, or 20% of their mean size.", "sites": [{"height_ang": -1.28, "segregation_energy_eV": {"r2SCAN": 0.05, "PBEsol": 0.041, "RPBE": 0.043}, "r2SCAN": {"without_the_guest": {"stacking": "cubic", "neighbours_ang": "3 Hf at 3.144, 3 Hf at 3.160, 6 Hf at 3.199"}, "neighbours_ang": "3 Hf at 3.204, 7 Hf at 3.256, 2 Hf at 3.259", "move_off_the_site_ang": 0.03, "segregation_on_the_coarser_mesh_eV": 0.054}}, {"height_ang": -3.83, "segregation_energy_eV": {"r2SCAN": 0.055, "PBEsol": 0.052, "RPBE": 0.05}, "r2SCAN": {"without_the_guest": {"stacking": "hexagonal", "neighbours_ang": "3 Hf at 3.137, 3 Hf at 3.144, 6 Hf at 3.199"}, "neighbours_ang": "3 Hf at 3.188, 3 Hf at 3.224, 6 Hf at 3.248", "move_off_the_site_ang": 0.02, "segregation_on_the_coarser_mesh_eV": 0.056}}, {"height_ang": -8.88, "segregation_energy_eV": {"r2SCAN": 0.01}, "r2SCAN": {"without_the_guest": {"stacking": "hexagonal", "neighbours_ang": "3 Hf at 3.123, 3 Hf at 3.130, 6 Hf at 3.199"}, "neighbours_ang": "3 Hf at 3.186, 3 Hf at 3.193, 6 Hf at 3.246", "move_off_the_site_ang": 0.0, "segregation_on_the_coarser_mesh_eV": 0.009}}, {"height_ang": -11.41, "role": "the reference", "stands_at_eV": 0.0, "r2SCAN": {"without_the_guest": {"stacking": "hexagonal", "neighbours_ang": "3 Hf at 3.125, 3 Hf at 3.130, 6 Hf at 3.199"}, "neighbours_ang": "3 Hf at 3.186, 3 Hf at 3.194, 6 Hf at 3.246", "move_off_the_site_ang": 0.0}}], "change_in_the_fault's_energy_for_each_percent_of_those_sites_mJ_per_m2": {"about": "It's an estimate for dilute guests spread at random, with no segregation. One part sums the energies on the 4 atomic planes of Hf nearest the fault, and is uncertain by about 0.7, from the reference alone. The other is from the fault's own stress, as each per cent changes the lattice by +0.104%, taken as alike along all axes.", "r2SCAN": 4.9, "its_parts": {"from_the_sites": 3.8, "from_the_lattice": 1.1}}, "relaxation_volume_at_the_reference_from_the_cell's_pressure_r2SCAN_ang3": 7.0, "clean_fault_r2SCAN": {"energy_mJ_per_m2": 346, "expansion_along_the_normal_ang": 0.1, "volume_for_each_site_ang3": 22.45}, "perfect_crystal_r2SCAN": {"space_group": "P6_3/mmc (194)", "unstrained_cell_to_which_the_indices_refer": {"a_ang": 3.198, "b_ang": 3.198, "c_ang": 5.047, "alpha": 90.0, "beta": 90.0, "gamma": 120.0}, "bulk_modulus_at_fixed_shape_and_sites_GPa": 110}, "structures_r2SCAN": {"about": "The atoms are those nearest the guest, in Å from it, with z along the fault's normal.", "cell_ang": [[9.596, -5.54, 0.0], [0.0, 11.08, 0.0], [-1.599, -0.923, 25.337]], "at_a_height_of_-1.28_ang": ["Y 0.000 0.000 0.000", "Hf -1.653 -0.955 -2.572", "Hf 1.655 -0.953 -2.572", "Hf 0.002 1.910 -2.572", "Hf 0.001 -1.885 2.652", "Hf -1.632 0.944 2.652", "Hf 1.635 0.944 2.651", "Hf 1.630 2.821 0.030", "Hf 3.258 0.001 0.030", "Hf 1.629 -2.821 0.029", "Hf -1.628 2.821 0.029", "Hf -1.629 -2.822 0.029", "Hf -3.259 0.000 0.029", "Hf 0.003 -3.664 -2.523", "Hf -3.171 1.834 -2.523", "Hf 3.176 1.834 -2.524", "Hf -3.189 -1.841 2.588", "Hf 3.192 -1.841 2.587", "Hf 0.002 3.685 2.587", "Hf -0.001 -0.001 -5.037", "Hf -1.604 -0.926 5.142", "Hf 1.603 -0.925 5.142", "Hf 0.000 1.851 5.142", "Hf 3.196 -3.707 -2.530", "Hf 4.809 -0.911 -2.530", "Hf -1.612 4.621 -2.530", "Hf 1.615 4.620 -2.530", "Hf -1.593 -4.623 2.597", "Hf 0.000 -5.537 0.010", "Hf 1.596 -4.623 2.597"], "at_the_reference": ["Y 0.000 0.000 0.000", "Hf -1.648 -0.952 -2.553", "Hf 1.651 -0.952 -2.553", "Hf 0.002 1.906 -2.553", "Hf -1.647 -0.951 2.564", "Hf 1.651 -0.951 2.564", "Hf 0.002 1.905 2.564", "Hf 1.614 2.816 0.000", "Hf 3.246 -0.010 0.000", "Hf -1.632 -2.806 0.000", "Hf 1.632 -2.806 0.000", "Hf -3.246 -0.010 0.000", "Hf -1.615 2.816 0.000", "Hf 0.002 -3.671 -2.524", "Hf -3.178 1.837 -2.524", "Hf 3.181 1.837 -2.525", "Hf 0.002 -3.671 2.535", "Hf -3.179 1.837 2.535", "Hf 3.182 1.837 2.535", "Hf 0.000 0.000 -5.022", "Hf 0.000 0.000 5.023", "Hf 3.207 -3.703 -2.530", "Hf -1.603 4.628 -2.530", "Hf 4.811 -0.923 -2.530", "Hf 1.607 4.628 -2.530", "Hf -4.808 -0.923 2.540", "Hf -3.203 -3.702 2.540", "Hf 3.207 -3.703 2.540", "Hf -1.603 4.628 2.540", "Hf 4.792 2.767 0.000"]}, "run_times": ["r²SCAN relaxation of the perfect crystal, in the DFT code (2 atoms): 20 s on 8 vCPUs (AMD EPYC).", "r²SCAN relaxation of a fault, with single points of it and of the perfect crystal, in the DFT code (10 atoms): 717 s on 16 vCPUs (Intel Xeon).", "a search of a guest's sites and forms on the learned potential PET-MAD (120 atoms): 32 s on 16 vCPUs (AMD EPYC).", "r²SCAN runs of the wide cell without a guest, in the DFT code, 2 runs (120 atoms): 248 to 1,050 s each on 16 vCPUs (Intel Xeon, Intel Xeon 6975P-C).", "r²SCAN relaxation and single point of a guest at one site, in the DFT code, 4 runs (120 atoms): 2,734 to 3,947 s each on 16 vCPUs (AMD EPYC, Intel Xeon, Intel Xeon 6975P-C).", "PBEsol search for the perfect crystal's volume, in the DFT code (2 atoms): 12 s on 8 vCPUs (Intel Xeon).", "PBEsol single points on r²SCAN's structures, in the DFT code, 3 runs (120 atoms): 945 to 1,617 s each on 16 vCPUs (AMD EPYC 9755, Intel Xeon).", "RPBE search for the perfect crystal's volume, in the DFT code (2 atoms): 15 s on 8 vCPUs (Intel Xeon).", "RPBE single points on r²SCAN's structures, in the DFT code, 3 runs (120 atoms): 875 to 1,669 s each on 16 vCPUs (AMD EPYC, AMD EPYC 9755, Intel Xeon)."]}